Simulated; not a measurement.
{"formula": "TlCeCuS3", "space_group": "Cmcm", "property": "refractive index and optical absorption", "method": {"name": "r²SCAN by independent particles, moved to HSE06's gap, without excitons, local fields, phonons or spin–orbit coupling", "program": "dft", "known_error": "In our tests on 54 crystals with direct gaps over 1.2 eV, it missed the refractive index measured below the gap by 3% on average, while Abbe numbers were about a quarter too high, and absorption near the edge was often only half the measured."}, "notes": ["The onsets share the error of HSE06's gap. In our three tests on gaps that end in an empty f level, HSE06 without spin–orbit coupling lay 0 to 1.1 eV above the measured optical gap.", "Coordinates of k are in the reciprocal axes of the conventional cell.", "The remaining notes are on the crystal's structure and ground state.", "r²SCAN leaves the 4f electron of trivalent Ce at the Fermi level, which can make an insulator a metal. A partly filled 4f shell has several states in r²SCAN, and a calculation can end in one that is up to 0.1 eV per atom above the lowest.", "r²SCAN puts Cu's and Ag's filled d levels too high, so such a compound's gap is typically 0.6 to 1.1 eV too narrow, and can close.", "With spin–orbit coupling a gap in r²SCAN is usually too narrow, so it needn't be nearer the real one than the gap without."], "caution": "Some of these results are doubtful; see the notes after them.", "values": {"refractive_index_at_long_wavelengths": 2.79, "electronic_permittivity": 7.78, "refractive_index_at_589_nm": 3.45, "refractive_index_at_589_nm_by_polarisation": {"along a": 3.56, "along b": 3.0, "along c": 3.76}, "birefringence_at_long_wavelengths": 0.339, "birefringence_at_589_nm": 0.762, "abbe_number": null, "onset_of_direct_absorption_at_1_per_μm_eV": 1.68, "onset_above_band_gap_eV": 0.17, "onset_of_direct_absorption_at_10_per_μm_eV": 2.09, "direct_absorption_at_589_nm_per_μm": 10, "efficiency_of_an_ideal_solar_cell_0.5_μm_thick_by_direct_absorption_percent": 25.4}, "structure": {"cell": {"a": 4.007, "b": 13.934, "c": 10.449}, "sites": [["Tl", "4c", 0, 0.2552, 0.25], ["Ce", "4a", 0, 0, 0], ["Cu", "4c", 0, 0.5343, 0.25], ["S", "4c", 0, 0.9405, 0.25], ["S", "8f", 0, 0.3762, 0.5662]], "relaxed_in": "r²SCAN", "starting_structure": "a calculated one from the Alexandria database"}, "ground_state": {"method": "r²SCAN", "program": "dft", "energy_above_hull_meV_per_atom": 0, "magnetic_order": "none"}, "notes_on_the_results": {"notes": ["Every transition is moved up by 0.89 eV, which makes the least direct gap 1.64 eV, as in HSE06. The band gap in HSE06 is 1.51 eV, and without phonons nothing is absorbed between the two.", "The transition across r²SCAN's least direct gap, at a point near k = (0, 0.44, 0), is weak: its Kane energy 2|p|²/m is 0.05 eV, as a mean over polarisations (0.00 along a, 0.02 along b and 0.14 along c). That is summed over the 2 transitions within about 0.03 eV of the lowest. The first transition at that point whose mean Kane energy is 1 eV or more lies 2.83 eV higher.", "Some polarisation reaches 1 per μm at 1.66 eV, and at 1.90 eV all of them do, a spread of 0.24 eV. By axis, it is first reached at 1.80 eV along a, 1.90 eV along b and 1.66 eV along c.", "Up to 9 eV, the mean ε₂, smoothed by 0.1 eV, has peaks of 7.2 at 2.5 eV and 10 at 5.2 eV.", "Light of 589 nm lies above the direct gap, so the index there is the real part of a complex one, which we haven't tested and which can change fast with the wavelength. The mean index doesn't rise from 656 nm to 486, where it is 3.34 and 2.92, so it has no Abbe number.", "Sunlight (AM1.5G) offers 28.6 mA/cm² above the band gap of 1.51 eV, of which a film 500 nm thick on a mirror, with no reflection at its front, absorbs 22.8 by direct transitions. With only the radiative loss of a perfect absorber with that gap, a film's efficiency would be 25.4%. That is as uncertain as the absorption near the edge.", "The shift exceeds the gap that it corrects, so the strength of the absorption near the edge is uncertain. If p, d or f levels of Tl form a band edge, spin–orbit coupling mixes them, which can brighten a weak or forbidden transition, though not one that parity forbids, and can shrink the spread between polarisations. r²SCAN misplaces the f levels of Ce, so the transitions from or to them are unreliable.", "Spin–orbit coupling, which is left out, narrows the least direct gap by 0.11 eV, and may move the onsets by as much.", "The remaining notes are on the crystal's structure and ground state.", "Its Ce comes out tetravalent, with no moment, which is doubtful in a compound without N, O, F or Cl: in our tests Ce was trivalent in all 30 such compounds that had a gap and a measured structure, though most of their formulas ask for that. So the real crystal, if it exists, may have moments on Ce, and then a narrower gap or none, whatever the method's usual error."]}, "run_times": {"this_property": ["HSE06 single point with band energies (12 atoms, 81 k-points, bands at 7 k-points): 8.0 min on 16 vCPUs (Intel Xeon).", "r²SCAN single point with independent-particle optics (12 atoms, 120 k-points, 60-point k-mesh for the optics, 140 bands, k·p interpolation between the k-points): 2.4 min on 4 vCPUs (Intel Xeon).", "r²SCAN single point with independent-particle optics (12 atoms, 120 k-points, 1 k-point for the optics, 43 empty bands): 92 s on 4 vCPUs (Intel Xeon).", "Together these used 2.4 vCPU-hours."]}}